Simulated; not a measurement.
{"formula": "Mn2(SO4)(OH)2", "space_group": "C2/c", "property": "lattice thermal conductivity", "of": {"temperature_K": 300}, "method": {"name": "the phonons' Boltzmann equation with three-phonon, four-phonon and isotope scattering but none by spins, and wave-like tunnelling between branches, on forces from r²SCAN+U", "program": "The DFT code, and phono3py 4.13, with our own scripts for the force constants, the four-phonon rates and the isotopes' scattering", "known_error": "In our test of r²SCAN near 300 K on 44 crystals that are bonded in three dimensions, it lay typically 13% above single crystals' measured values and 50% above polycrystals', and one in ten was off by a factor of 2. None of those was a metal or a magnet, or held hydrogen. Our first tests had four-phonon rates from the quartic constants alone. With this record's method, on r²SCAN's or r²SCAN+rVV10's forces from the DFT code, 68 crystals' conductivities near 300 K lay a median of 12% above their measured values, and missed them by a factor of 1.3 on average. Most of those have no molecular ion."}, "notes": ["The conductivity is a mean over directions, for the perfect lattice as it is at 0 K, whether or not that survives to this temperature.", "The force constants were fitted to the forces in 36 randomly displaced supercells, with Born charges found by perturbation theory with PBEsol+U, on the crystal as relaxed in that, with a U of 3.9 eV on Mn.", "The forces are those of the antiferromagnetic state that was calculated, at 0 K. Heat that the spins carry is left out, and so is their scattering of phonons. That scattering would lower the lattice's part, above all where the spins are disordered. In our test at 300 K, MnF₂, MnO and MnTe, and NiO and Fe₂O₃ with a U, came out at 0.7 to 1.4 times their measured conductivities, but Cr₂O₃ at 3.4 times.", "The strongest bonds set the cubic forces' share, which says little of a loosely held atom.", "The carriers' medians are weighted by the heat that each mode carries, and that of the free path needn't be the product of the other two. These medians follow whichever modes still carry the heat, so more scattering can raise them.", "Branches are counted from the lowest at each wavevector.", "The phonons' mesh has 294 wavevectors, and a listed mode's share of the heat is that of all its equivalent wavevectors together. The modes nearest Γ also stand for the longer waves that the mesh misses, so their shares, and those of the lowest frequencies, depend on the mesh.", "Tunnelling between branches is in the conductivity, and is left out of the shares of the heat and of the medians.", "Hydrogen's zero-point motion is large, and its effect on the force constants is left out. In our test, r²SCAN gave LiH 1.5 times its measured conductivity, and NaH 3 times a pressed pellet's.", "An element's sites are numbered in the order in which the structure lists them.", "The heat capacity and the diffusivity too are the vibrations' alone.", "Wavevectors q are in the reciprocal axes of the conventional cell.", "The remaining notes are on the crystal's structure and ground state.", "In our tests on oxides of divalent Mn or Ni, the gap in r²SCAN with a U was mostly too narrow, by up to 1.8 eV.", "r²SCAN+U can choose the wrong magnetic order, or give one to a crystal that really has none."], "values": {"conductivity_W_per_m_K": 2.3, "conductivity_by_axis_W_per_m_K": {"a": 2.1, "b": 2.4, "c": 2.3}, "principal_conductivities_W_per_m_K": [2.1, 2.4, 2.4], "isotopically_pure_conductivity_W_per_m_K": 2.3, "conductivity_in_100_nm_grains_W_per_m_K": 1.9, "conductivity_by_axis_within_one_100_nm_grain_W_per_m_K": {"a": 1.8, "b": 1.9, "c": 1.8}, "frequency_below_which_heat_is_carried_in_100_nm_grains_cm-1": {"50%": 70, "90%": 189}, "percent_of_heat_by_the_lowest_three_branches_in_100_nm_grains": 66, "lattice_thermal_diffusivity_mm2_per_s": 0.93, "isochoric_heat_capacity_MJ_per_m3_K": 2.45, "heat_carriers": {"median_free_path_nm": 15, "median_speed_km_per_s": 2.8, "median_lifetime_ps": 4.4, "percent_of_heat_capacity_that_carries_half_the_heat": 0.8}, "frequency_below_which_heat_is_carried_cm-1": {"50%": 63, "90%": 170}, "percent_of_heat_by_frequency_cm-1": {"0 to 50": 39, "50 to 100": 38, "100 to 150": 11, "150 to 200": 6, "200 to 250": 2, "250 to 300": 0, "over 300": 5}, "percent_of_heat_by_branch": {"1": 23, "2": 28, "3": 21, "4": 3, "5": 3, "6": 1, "7 to 66": 21}, "modes_that_carry_the_most_heat": [{"branch": 2, "at": "q = (0, 0, 1/7)", "equivalent_wavevectors": 2, "frequency_cm-1": 30, "speed_km_per_s": 3.4, "lifetime_ps": 33, "percent_of_heat": 4.2}, {"branch": 1, "at": "q = (0, 0, 1/7)", "equivalent_wavevectors": 2, "frequency_cm-1": 25, "speed_km_per_s": 3.1, "lifetime_ps": 39, "percent_of_heat": 4.1}, {"branch": 3, "at": "q = (0, 1/7, 1/7)", "equivalent_wavevectors": 4, "frequency_cm-1": 64, "speed_km_per_s": 5.5, "lifetime_ps": 7.3, "percent_of_heat": 4.0}, {"branch": 3, "at": "q = (0, 1/7, 0)", "equivalent_wavevectors": 2, "frequency_cm-1": 37, "speed_km_per_s": 5.6, "lifetime_ps": 16, "percent_of_heat": 3.8}, {"branch": 2, "at": "q = (0, 1/7, 0)", "equivalent_wavevectors": 2, "frequency_cm-1": 22, "speed_km_per_s": 3.5, "lifetime_ps": 40, "percent_of_heat": 3.6}, {"branch": 2, "at": "q = (1/3, 1/7, 0)", "equivalent_wavevectors": 4, "frequency_cm-1": 42, "speed_km_per_s": 3.3, "lifetime_ps": 9.2, "percent_of_heat": 2.1}, {"branch": 1, "at": "q = (1/3, 1/7, −1/7)", "equivalent_wavevectors": 4, "frequency_cm-1": 34, "speed_km_per_s": 2.8, "lifetime_ps": 13, "percent_of_heat": 2.1}, {"branch": 2, "at": "q = (1/3, 1/7, −1/7)", "equivalent_wavevectors": 4, "frequency_cm-1": 40, "speed_km_per_s": 3.1, "lifetime_ps": 8.8, "percent_of_heat": 1.8}], "heat_capacity_weighted_anharmonic_linewidth_percent_of_frequency": 2.9, "cubic_forces_at_classical_thermal_displacements_percent_of_harmonic": 15, "four_phonon_percent_of_heat_carrying_phonons_scattering": 12, "tunnelling_percent_of_conductivity": 14}, "structure": {"cell": {"a": 11.275, "b": 7.486, "c": 6.138, "beta": 115.2}, "sites": [["Mn", "8f", 0.2509, 0.0975, 0.3187], ["H", "8f", 0.0921, 0.3619, 0.1959], ["S", "4e", 0, 0.8136, 0.25], ["O", "8f", 0.0482, 0.2981, 0.6066], ["O", "8f", 0.1092, 0.0712, 0.9149], ["O", "8f", 0.1855, 0.3668, 0.298]], "relaxed_in": "r²SCAN+U (U = 1.7 eV on Mn)", "starting_structure": "a measured one from the Crystallography Open Database"}, "ground_state": {"method": "r²SCAN+U", "program": "dft", "energy_above_hull_meV_per_atom": 0, "magnetic_order": "antiferromagnetic"}, "notes_on_the_results": {"notes": ["The isotopes' scattering is by Tamura's formula, with each atom's density of modes from our own sum over 15,151 wavevectors, in place of phono3py's widths.", "The four-phonon rates are our own sum of the golden rule. Beside the quartic constants, their amplitude has the cubic ones in second order, which cancel much of the quartic term where stiff bonds swing.", "Resonances, which the three-phonon rates already count, are subtracted from the four-phonon ones, and a rate that then falls below zero is set to zero.", "The direction of the lowest principal value lies 15° from a.", "The conductivity along a may not be converged, since the mesh of phonons has no more wavevectors along a than the coarser one that checks it.", "The conductivity would be 12% higher without four-phonon scattering, and unchanged in the relaxation-time approximation.", "Our own correction for the longest sound waves, which phono3py's mesh samples poorly, gives 14% of the conductivity.", "The grains' walls are taken to scatter every phonon. The conductivity in grains includes 0.33 W/(m K) of tunnelling, which was calculated again with the walls' scattering added to the modes' widths. The values by axis within one grain include tunnelling.", "Tunnelling isn't calculated again for the mean values without four-phonon scattering and with one isotope of each element, but is held at 0.33 W/(m K).", "By the fitted force constants, the lowest optical mode at Γ is 94 cm⁻¹, with 68% of its kinetic energy on Mn, 20% on O and 11% on S; and the lowest mode of the waves that double the cell, at q = (1, 0, 1/2), is 61 cm⁻¹, with 56% of its kinetic energy on O (38% on O1 and 12% on O3), 28% on Mn and 15% on S. A mode can be low because its atoms are heavy, so these shares needn't show which atom is held most loosely.", "A separate calculation of its harmonic spectrum, by frozen waves, found no imaginary mode at its own wavevectors."]}, "run_times": {"this_property": ["Drawing of randomly displaced supercells: 3 s on 4 vCPUs (AMD EPYC).", "r²SCAN+U single point, 40 runs (spin-polarised): from 15 s (132 atoms, 2 k-points) to 2.1 min (220 atoms, 6 k-points) on 16 vCPUs (AMD EPYC), summing to 28 min.", "PBEsol+U single point, 2 runs (44 atoms, spin-polarised): 12 s (24 k-points) and 21 s (90 k-points) on 16 vCPUs (AMD EPYC).", "PBEsol+U relaxation (44 atoms, 24 k-points, spin-polarised, 8 steps): 23 s on 16 vCPUs (AMD EPYC).", "PBEsol+U single point with band energies, 2 runs (44 atoms, 90 k-points, spin-polarised): 21 s (bands at 10 k-points) and 54 s (bands at 74 k-points) on 16 vCPUs (AMD EPYC).", "PBEsol+U DFPT permittivity and Born charges with their ground state (44 atoms, 24 k-points, further k-points of its own for the field's response, spin-polarised): 63 s on 16 vCPUs (AMD EPYC).", "phono3py and our own script, phonon Boltzmann transport with three-phonon scattering and randomly sampled four-phonon processes, after a fit of force constants to given forces (22 atoms, 294 three-phonon q-points): 32 min on 16 vCPUs (AMD EPYC).", "Together these used 17 vCPU-hours."]}}